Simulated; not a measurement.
{"formula": "CdAt2", "space_group": "P-3m1", "property": "orbital make-up of the electronic states", "method": {"name": "r²SCAN+rVV10, with Löwdin's projections of the states", "program": "our DFT code", "known_error": "In our tests on 61 crystals, our DFT code and VASP agreed within 0.05 eV on a centre and 1 point on a share nine times in ten, but another choice of orbitals often changes a share by 10 to 60% of itself, and typically moves a centre by 0.1 eV, or by 0.3 for an early metal's d and 0.7 for a metal's p."}, "notes": ["Our DFT code projects the states on free atoms' orbitals, made orthogonal by Löwdin's method, and our own script averages over energy, so counts and shares are approximate.", "A shell's centre is the mean energy of the middle 80% of its filled states, over all its element's atoms, and its marks are the means around their 10% and 90% points. Its count includes its share of the bonds, so a formally empty shell has one too.", "In our tests against measurement (in arXiv:1505.05245 and arXiv:2007.11150), r²SCAN put the d states of Zn and Cd 1.6 to 3.2 eV too high.", "Energies are from the valence-band top, and states are counted down to −17 eV. A shell may have gaps between its marks, so its centre is a mean and needn't be a level. Weight in a distant band can pull a mark far out, and the centre too.", "The shares of the highest filled and the lowest empty state are means over any states that are degenerate with them. Those within 0.3 eV can differ, since a flatter band nearby can outweigh that state.", "These states are calculated without spin–orbit coupling, which would split At 6p.", "The remaining notes are on the crystal's structure and ground state.", "Nearly all the compounds of At from which the hull is built are copies of like elements' compounds, so a missing competing phase is likelier than usual.", "Spin–orbit coupling, left out unless a result names it, is strong in At. In our r²SCAN tests it raised four astatides' formation energies by 0.2 eV per At atom, lowered KAtF₄'s by as much, and narrowed the astatides' gaps by up to 0.9 eV.", "The gap in r²SCAN+rVV10 is typically 20 to 30% too narrow, by our tests.", "With spin–orbit coupling a gap in r²SCAN+rVV10 is usually too narrow, so it needn't be nearer the real one than the gap without."], "caution": "Some of these results are doubtful; see the notes after them.", "structure": {"cell": {"a": 4.35, "c": 7.065}, "sites": [["Cd", "1a", 0, 0, 0], ["At", "2d", "1/3", "2/3", 0.2534]], "relaxed_in": "r²SCAN+rVV10", "starting_structure": "a guess, made by putting other elements into another crystal's structure, with its cell estimated from like compounds, by learned potentials and a fit to DFT's volumes"}, "values": {"filled_shells": {"Cd 4d": {"electrons_per_atom": 10.0, "centre_eV": -8.08, "lower_mark_eV": -8.2, "upper_mark_eV": -8.0}, "At 6p": {"electrons_per_atom": 5.5, "centre_eV": -1.57, "lower_mark_eV": -3.6, "upper_mark_eV": -0.3}}, "shares_within_0.3_eV_of_the_valence_band_top_percent": {"At 6p": 98, "Cd 4d": 2, "the rest": 1}, "shares_within_0.3_eV_of_the_conduction_band_bottom_percent": {"At 6p": 30, "the rest": 70}, "shares_of_the_highest_filled_state_percent": {"At 6p": 98, "Cd 4d": 2}, "shares_of_the_lowest_empty_state_percent": {"At 6p": 26, "the rest": 74}}, "ground_state": {"method": "r²SCAN+rVV10", "program": "our DFT code", "energy_above_hull_meV_per_atom": 0, "magnetic_order": "none"}, "notes_on_the_results": {"notes": ["At the conduction-band bottom the band is so light that few k-points lie near it, so the shares within 0.3 eV of it may be off by 10 points.", "The rest of the states lies in shells that aren't named, such as most elements' outer s, or in no orbital, as between the atoms. At the conduction-band bottom it is so large that the named shells are a poor description. Most metals' empty p shells aren't projected on, so their neighbours' counts and shares take in part of that weight."]}, "run_times": {"this_property": ["Our DFT code, r²SCAN+rVV10 single point with density of states (3 atoms, 196 k-points, 1,800-point k-mesh for the density of states): 32 s on 4 vCPUs (Intel Xeon)."]}}